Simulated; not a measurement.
{"formula": "BiCoF6", "space_group": "P-1", "property": "phonon spectrum", "method": {"name": "harmonic phonons by finite displacements in r²SCAN+U", "program": "Our DFT code for the forces and phonopy 4.13 for the interpolation, with our own scripts for the force constants and sums", "known_error": "In our tests of r²SCAN, 11 of 136 crystals with a measured structure had an imaginary mode, and in 7 crystals whose lowest mode was at 20i to 73i cm⁻¹, VASP's lay within 9 cm⁻¹ of it."}, "notes": ["The force constants are from frozen waves at 8 distinct wavevectors, on a superlattice that is at least 10 Å across.", "The LO–TO splitting is from Born charges and ε∞ found by perturbation theory in our DFT code with PBEsol+U, on the crystal as relaxed in PBEsol+U, with a U of 3.32 eV on Co, so the longitudinal modes and the highest frequency are less sure than the rest.", "The optical frequencies at Γ are without the shift of the longitudinal modes.", "The zone's boundary is listed only where a wave doubles the cell.", "The dispersion's lines are in the reciprocal axes of the conventional cell, and run from Γ up to the wave that doubles the primitive cell. A point with * is interpolated, which is least sure for the lowest branches, and can make a real mode imaginary. At ζ = 0 the longitudinal modes have their shift for that direction.", "A negative frequency is an imaginary one.", "Wavevectors q are in the reciprocal axes of the conventional cell.", "The vibrations are calculated without spin–orbit coupling, which can shift them with such heavy atoms.", "The remaining notes are on the crystal's structure and ground state.", "In our tests on five chlorides and bromides, the gap in r²SCAN with a U was up to 1.5 eV too narrow. We have tested no fluoride, whose gap may be several eV too narrow.", "r²SCAN+U can choose the wrong magnetic order, or give one to a crystal that really has none.", "With a U, an order of the d orbitals can distort a crystal far more than it really does."], "caution": "Some of these results are doubtful; see the notes after them.", "values": {"has_imaginary_modes": true, "most_imaginary_frequency_cm-1": -310, "most_imaginary_at": "q = (0, 1/2, 0)", "highest_frequency_cm-1": 586, "optical_frequencies_at_gamma_cm-1": [94, 101, 112, 114, 116, 154, 162, 196, 200, 210, 254, 263, 266, 279, 290, 293, 391, 396, 415, 431, 554], "highest_longitudinal_frequency_at_gamma_cm-1": 574, "frequencies_at_zone_boundary_cm-1": {"q = (0, 1/2, 0)": [-310, -16, 28, 55, 97, 107, 119, 127, 132, 169, 190, 196, 227, 233, 259, 269, 284, 317, 337, 339, 458, 480, 529, 558], "q = (0, 0, 1/2)": [-305, 30, 38, 46, 100, 102, 116, 128, 129, 168, 176, 180, 238, 244, 262, 275, 303, 315, 320, 331, 458, 463, 537, 586], "q = (1/2, 0, 0)": [-297, 7, 28, 56, 98, 106, 118, 128, 135, 168, 182, 201, 225, 238, 245, 285, 287, 316, 337, 338, 461, 464, 530, 567], "q = (1/2, 1/2, 1/2)": [-296, -14, 28, 55, 94, 106, 106, 128, 143, 164, 189, 197, 228, 232, 249, 282, 287, 321, 332, 334, 459, 480, 529, 559], "q = (1/2, 1/2, 0)": [-28, 28, 30, 90, 100, 103, 109, 118, 151, 174, 174, 195, 225, 238, 279, 282, 300, 317, 371, 401, 416, 436, 472, 547], "q = (0, 1/2, 1/2)": [-16, 22, 33, 74, 101, 108, 115, 118, 156, 174, 174, 188, 224, 235, 277, 287, 292, 320, 372, 402, 406, 443, 471, 546], "q = (1/2, 0, 1/2)": [-8, 24, 30, 91, 97, 107, 109, 112, 160, 161, 163, 189, 197, 237, 256, 282, 293, 294, 321, 404, 416, 431, 491, 547]}, "dispersion_cm-1": {"(ζ, 0, 0)": {"ζ = 0": [0, 0, 0, 95, 109, 114, 116, 118, 156, 170, 196, 210, 210, 254, 266, 267, 284, 293, 309, 392, 413, 415, 554, 557], "ζ = 1/8*": [-36, 14, 27, 66, 96, 109, 114, 127, 132, 160, 175, 210, 215, 248, 262, 270, 276, 308, 316, 391, 408, 434, 547, 562], "ζ = 1/4*": [-197, 25, 43, 54, 77, 103, 109, 132, 137, 161, 171, 211, 219, 238, 259, 273, 278, 318, 323, 368, 436, 451, 539, 566], "ζ = 3/8*": [-273, 27, 31, 53, 91, 102, 115, 131, 137, 168, 174, 206, 227, 230, 253, 281, 284, 318, 333, 348, 455, 461, 532, 567], "ζ = 1/2": [-297, 7, 28, 56, 98, 106, 118, 128, 135, 168, 182, 201, 225, 238, 245, 285, 287, 316, 337, 338, 461, 464, 530, 567]}, "(0, ζ, 0)": {"ζ = 0": [0, 0, 0, 98, 105, 114, 116, 123, 162, 173, 196, 205, 210, 254, 264, 266, 289, 293, 308, 392, 415, 431, 545, 554], "ζ = 1/8*": [-35, 19, 23, 69, 93, 106, 114, 124, 129, 162, 174, 210, 215, 249, 263, 269, 291, 302, 312, 381, 426, 442, 541, 557], "ζ = 1/4*": [-210, 33, 38, 46, 79, 100, 112, 129, 137, 167, 170, 208, 222, 239, 262, 269, 292, 314, 315, 366, 443, 461, 536, 559], "ζ = 3/8*": [-286, 24, 33, 51, 91, 102, 117, 126, 137, 169, 181, 202, 228, 232, 261, 269, 288, 315, 326, 352, 454, 475, 531, 559], "ζ = 1/2": [-310, -16, 28, 55, 97, 107, 119, 127, 132, 169, 190, 196, 227, 233, 259, 269, 284, 317, 337, 339, 458, 480, 529, 558]}, "(0, 0, ζ)": {"ζ = 0": [0, 0, 0, 96, 103, 114, 116, 116, 156, 162, 196, 210, 241, 254, 266, 279, 282, 293, 296, 392, 400, 415, 554, 571], "ζ = 1/8*": [-39, 20, 30, 65, 97, 107, 111, 117, 127, 159, 175, 206, 242, 256, 261, 272, 285, 300, 308, 381, 409, 431, 551, 575], "ζ = 1/4*": [-206, 35, 44, 50, 95, 99, 106, 116, 123, 167, 177, 194, 240, 252, 262, 268, 292, 307, 314, 359, 435, 449, 545, 580], "ζ = 3/8*": [-281, 37, 42, 46, 98, 100, 115, 118, 127, 172, 179, 179, 239, 246, 263, 272, 300, 315, 315, 341, 452, 459, 540, 585], "ζ = 1/2": [-305, 30, 38, 46, 100, 102, 116, 128, 129, 168, 176, 180, 238, 244, 262, 275, 303, 315, 320, 331, 458, 463, 537, 586]}}, "density_of_states": {"bin_width_cm-1": 40, "percent_of_modes": [6, 6, 14, 7, 11, 8, 10, 8, 5, 3, 5, 4, 1, 7, 1], "percent_imaginary": 4.3}, "mean_frequency_cm-1": null, "zero_point_energy_meV_per_atom": null, "vibrational_entropy_J_per_K_mol_atoms": null, "isochoric_heat_capacity_J_per_K_mol_atoms": null}, "structure": {"cell": {"a": 5.222, "b": 5.241, "c": 5.745, "alpha": 63.33, "beta": 63.3, "gamma": 60.85}, "sites": [["Bi", "1a", 0, 0, 0], ["Co", "1h", 0.5, 0.5, 0.5], ["F", "2i", 0.1308, 0.4212, 0.7293], ["F", "2i", 0.2794, 0.8718, 0.2689], ["F", "2i", 0.4158, 0.7186, 0.7319]], "relaxed_in": "r²SCAN+U (U = 2.3 eV on Co)", "starting_structure": "a calculated one, made by putting other elements into a structure from the Materials Project or the Crystallography Open Database and relaxing it with the learned potential PET-OMat"}, "ground_state": {"method": "r²SCAN+U", "program": "our DFT code", "energy_above_hull_meV_per_atom": 51, "magnetic_order": "antiferromagnetic"}, "notes_on_the_results": {"notes": ["There are imaginary modes at 7 of the 8 wavevectors that were calculated. The lowest calculated mode is 310i cm⁻¹ at q = (0, 1/2, 0). It has 95% of its kinetic energy on F. F moves furthest. So the crystal, as calculated, would distort at 0 K.", "The sums over the modes don't count as values, since they need every mode to be real. With every imaginary mode, which is 4.3% of all, taken as a real one of the same size, the sums over the zone give a mean frequency of 235 cm⁻¹, a zero-point energy of 43.7 meV per atom, and at 298 K an entropy of 30.2 and a heat capacity of 21.8 J/(K·mol of atoms).", "In a magnet with a gap, an imaginary mode of over half the spectrum's highest frequency may mean that the electrons' calculated state is itself unstable, or nearly so, to another order of charges or orbitals. Its size may then be far off, and it needn't show that the real crystal distorts.", "The forces are those of its calculated antiferromagnetic order at 0 K.", "Its d or f orbitals are ordered, and how its modes split depends on which of their states the search found.", "The remaining notes are on the crystal's structure and ground state.", "The crystal's relaxation began in space group R-3 with 8 atoms in the primitive cell, and didn't keep that symmetry."]}, "run_times": {"this_property": ["Our DFT code, r²SCAN+U single point, 124 runs (spin-polarised): from 17 s (16 atoms, 108 k-points) to 65 s (32 atoms, 54 k-points) on 16 vCPUs (AMD EPYC), summing to 82 min.", "Our DFT code, PBEsol+U single point, 4 runs (16 atoms, spin-polarised): from 11 s (24 k-points, light settings) to 16 s (48 k-points) on 4 vCPUs (AMD EPYC), summing to 54 s.", "Our DFT code, PBEsol+U single point (16 atoms, 168 k-points, spin-polarised): 26 s on 16 vCPUs (AMD EPYC).", "Our DFT code, PBEsol+U search for the lowest filling of the orbitals, 2 runs (16 atoms, 12 k-points, spin-polarised, light settings): 8 to 34 s each on 4 vCPUs (AMD EPYC).", "Our DFT code, PBEsol+U relaxation (16 atoms, 48 k-points, spin-polarised, 8 steps): 19 s on 16 vCPUs (AMD EPYC).", "Our DFT code, PBEsol+U single point with band energies, 2 runs (16 atoms, 168 k-points, spin-polarised): 24 s (bands at 59 k-points) and 36 s (bands at 145 k-points) on 16 vCPUs (AMD EPYC).", "Our DFT code, PBEsol+U DFPT permittivity and Born charges with their ground state (16 atoms, 108 k-points, further k-points of its own for the field's response, spin-polarised): 4.6 min on 16 vCPUs (AMD EPYC).", "phonopy, phonon spectrum and thermal properties from given force constants (8 atoms): 5 s on 4 vCPUs (AMD EPYC).", "phonopy, phonon density of states from given force constants (8 atoms): 3 s on 4 vCPUs (AMD EPYC).", "phonopy, phonon dispersion from given force constants (8 atoms): 2 s on 4 vCPUs (AMD EPYC).", "Together these used 24 vCPU-hours."]}}